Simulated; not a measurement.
{"series": "A vacancy on Si's site in different crystals, at a charge of +2, as a scatterer of heat", "what_changes": "the host, in order of its own conductivity", "about": "These values are gathered from the members' own records, and the series may have further members that aren't given here. A pair of members is compared in the methods that have both. The methods disagree on it if two put it in opposite orders, each by more than any stated margin, and it's otherwise too close to tell if one is within that margin. Signs are counted likewise. A percentage is null where the mean size is within the margin. Agreement between methods doesn't show that they're right.", "quantities": [{"quantity": "the thermal resistivity that 1e20 defects per cm³ add at 300 K, in m K/kW", "methods_and_checks": ["Each value is from VASP's force constants in that method, our T-matrix for one defect, and phono3py's Boltzmann equation, with our own sum over the three lowest branches. HSE06 and PBEsol take part of their force constants from r²SCAN, so the three aren't independent. Scattering by free carriers is left out, and for dopants that give them the measured added resistivity is typically four times r²SCAN's. For other impurities r²SCAN's is typically off by a factor of 1.6, either way. Both missed our pass mark of 1.5. Defects nearly always lower the conductivity, so the tally of signs says little here."], "members": [{"member": "ordered SiGe", "note": "It's rough in r²SCAN, for a reason that its own record gives.", "r²SCAN": 30.6}, {"member": "Si", "note": "It's rough in every method, for a reason that its own record gives.", "r²SCAN": 15.7, "HSE06": 17.0, "PBEsol": 21.0}, {"member": "4H-SiC, at 2a (0, 0, 0)", "note": "It's rough in every method, for a reason that its own record gives.", "r²SCAN": 5.18, "HSE06": 5.64, "PBEsol": 5.83}, {"member": "4H-SiC, at 2b (0.3333, 0.6667, 0.25)", "r²SCAN": 5.42, "HSE06": 5.8, "PBEsol": 5.92}, {"member": "3C-SiC", "note": "It's rough in every method, for a reason that its own record gives.", "r²SCAN": 4.02, "HSE06": 4.34, "PBEsol": 4.44}], "agreement": {"all methods": {"on_each_member's_sign": {"agree": 4, "disagree": 0}, "on_each_pair's_order": {"agree": 6, "disagree": 0}}, "HSE06 against r²SCAN": {"on_each_member's_sign": {"agree": 4, "disagree": 0}, "on_each_pair's_order": {"agree": 6, "disagree": 0}, "mean_difference": 0.615, "mean_absolute_difference_as_percent_of_the_mean_size": 8.1, "mean_absolute_difference_in_changes_between_members_as_percent_of_their_mean_size": 8.6}, "PBEsol against r²SCAN": {"on_each_member's_sign": {"agree": 4, "disagree": 0}, "on_each_pair's_order": {"agree": 6, "disagree": 0}, "mean_difference": 1.72, "mean_absolute_difference_as_percent_of_the_mean_size": 22.7, "mean_absolute_difference_in_changes_between_members_as_percent_of_their_mean_size": 41.9}}}, {"quantity": "the fall in the conductivity, as a mean over directions, at 300 K with 1e20 defects per cm³, in per cent", "methods_and_checks": ["Each value is from VASP's force constants in that method, our T-matrix for one defect, and phono3py's Boltzmann equation, with our own sum over the three lowest branches. HSE06 and PBEsol take part of their force constants from r²SCAN, so the three aren't independent. Scattering by free carriers is left out, and for dopants that give them the measured added resistivity is typically four times r²SCAN's. For other impurities r²SCAN's is typically off by a factor of 1.6, either way. Both missed our pass mark of 1.5. Defects nearly always lower the conductivity, so the tally of signs says little here."], "members": [{"member": "ordered SiGe", "note": "It's rough in r²SCAN, for a reason that its own record gives.", "r²SCAN": 79.7}, {"member": "Si", "note": "It's rough in every method, for a reason that its own record gives.", "r²SCAN": 71.3, "HSE06": 74.0, "PBEsol": 72.8}, {"member": "4H-SiC, at 2a (0, 0, 0)", "note": "It's rough in every method, for a reason that its own record gives.", "r²SCAN": 68.1, "HSE06": 71.9, "PBEsol": 70.7}, {"member": "4H-SiC, at 2b (0.3333, 0.6667, 0.25)", "r²SCAN": 69.1, "HSE06": 72.5, "PBEsol": 71.1}, {"member": "3C-SiC", "note": "It's rough in every method, for a reason that its own record gives.", "r²SCAN": 65.7, "HSE06": 69.2, "PBEsol": 67.3}], "agreement": {"margin": 1.0, "all methods": {"on_each_member's_sign": {"agree": 4, "disagree": 0}, "on_each_pair's_order": {"agree": 5, "disagree": 0, "too_close_to_tell": 1}}, "HSE06 against r²SCAN": {"on_each_member's_sign": {"agree": 4, "disagree": 0}, "on_each_pair's_order": {"agree": 5, "disagree": 0, "too_close_to_tell": 1}, "mean_difference": 3.35, "mean_absolute_difference_as_percent_of_the_mean_size": 4.9, "mean_absolute_difference_in_changes_between_members_as_percent_of_their_mean_size": 19.1}, "PBEsol against r²SCAN": {"on_each_member's_sign": {"agree": 4, "disagree": 0}, "on_each_pair's_order": {"agree": 5, "disagree": 0, "too_close_to_tell": 1}, "mean_difference": 1.93, "mean_absolute_difference_as_percent_of_the_mean_size": 2.8, "mean_absolute_difference_in_changes_between_members_as_percent_of_their_mean_size": 20.8}}}]}